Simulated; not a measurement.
{"formula": "Sc2MnGe2", "space_group": "C2/m", "property": "orbital make-up of the electronic states", "method": {"name": "r²SCAN, with Löwdin's projections of the states", "program": "our DFT code", "known_error": "In our tests on 61 crystals, our DFT code and VASP agreed within 0.05 eV on a centre and 1 point on a share nine times in ten, but another choice of orbitals often changes a share by 10 to 60% of itself, and typically moves a centre by 0.1 eV, or by 0.3 for an early metal's d and 0.7 for a metal's p."}, "notes": ["Our DFT code projects the states on free atoms' orbitals, made orthogonal by Löwdin's method, and our own script averages over energy, so counts and shares are approximate.", "A shell's centre is the mean energy of the middle 80% of its filled states, over all its element's atoms, and its marks are the means around their 10% and 90% points. Its count includes its share of the bonds, so a formally empty shell has one too.", "Energies are from the Fermi level, and states are counted down to −12 eV, or −17 for Sc 3d, Ge 4s and Ge 4p. A shell may have gaps between its marks, so its centre is a mean and needn't be a level. Weight in a distant band can pull a mark far out, and the centre too.", "Densities of states are of both spins, and are converged to about 5%, except beside narrow peaks and in dips. Those at the Fermi level are averaged over about 0.1 eV, so beside a steep edge they take in its tail.", "The rest of the states lies in shells that aren't named, such as most elements' outer s, or in no orbital, as between the atoms. Most metals' empty p shells aren't projected on, so their neighbours' counts and shares take in part of that weight.", "The d shell of Sc is wide enough to take in part of the neighbours' states, so its weight in the filled states and at the Fermi level can be too high.", "The remaining notes are on the crystal's structure and ground state.", "r²SCAN can give a metal moments that are too large, or that the real one lacks, and can choose the wrong order."], "values": {"filled_shells": {"Sc 3d": {"electrons_per_atom": 1.9, "centre_eV": -1.97, "lower_mark_eV": -6.0, "upper_mark_eV": -0.5}, "Mn 3d": {"electrons_per_atom": 5.7, "centre_eV": -3.04, "lower_mark_eV": -4.4, "upper_mark_eV": -1.1}, "Ge 4s": {"electrons_per_atom": 1.4, "centre_eV": -9.27, "lower_mark_eV": -10.9, "upper_mark_eV": -5.5}, "Ge 4p": {"electrons_per_atom": 3.3, "centre_eV": -3.22, "lower_mark_eV": -6.0, "upper_mark_eV": -1.3}}, "states_at_the_fermi_level_per_eV_per_atom": 0.31, "mean_states_per_eV_per_atom_in_ranges_from_the_fermi_level": {"−1.5 to 0 eV": 0.49, "−0.3 to 0 eV": 0.19, "0 to 0.3 eV": 0.59, "0 to 1.5 eV": 0.79}, "shares_at_the_fermi_level_percent": {"Sc 3d": 61, "Mn 3d": 18, "Ge 4p": 12, "Ge 4s": 1, "the rest": 8}, "states_at_the_fermi_level_per_eV_per_atom_of_its_element": {"Sc 3d": 0.47, "Mn 3d": 0.27, "Ge 4s": 0.008, "Ge 4p": 0.09}}, "structure": {"cell": {"a": 10.419, "b": 4.074, "c": 9.642, "beta": 117.5}, "sites": [["Sc", "4i", 0.0075, 0, 0.1776], ["Sc", "4i", 0.1829, 0, 0.6055], ["Mn", "4i", 0.2799, 0, 0.136], ["Ge", "4i", 0.3623, 0, 0.9276], ["Ge", "4i", 0.4743, 0, 0.6165]], "relaxed_in": "r²SCAN", "starting_structure": "a calculated one from the Open Quantum Materials Database"}, "ground_state": {"method": "r²SCAN", "program": "our DFT code", "energy_above_hull_meV_per_atom": 24, "magnetic_order": "antiferromagnetic"}, "notes_on_the_results": {"notes": ["Within 1.5 eV of the Fermi level the density of states, per eV and atom and averaged over about 0.1 eV, is highest (1.12) at +1.10 eV. Within 1.5 eV of the Fermi level it is lowest (0.17) at −0.15 eV."]}, "run_times": {"this_property": ["Our DFT code, r²SCAN single point with density of states (10 atoms, 10×10×10 k-mesh, 18×18×18 k-mesh for the density of states, spin-polarised): 9.2 min on 16 vCPUs (AMD EPYC)."]}}